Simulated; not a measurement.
{"property": "capture of carriers at a defect's level", "host": "crystalline InGaZnO₄, with Ga and Zn ordered in rows", "formula": "InGaZnO4", "space_group": "P2/m", "defect": "Zn on a site of Ga next to an interstitial H", "symbol": "Zn_Ga–H_i", "level": "(+1/0)", "series": ["Capture at the levels of Zn_Ga–H_i in crystalline InGaZnO₄, with Ga and Zn ordered in rows", "Capture at the (+1/0) level of Zn_Ga in crystalline InGaZnO₄, with Ga and Zn ordered in rows, alone and with a neighbouring defect", "Capture at the (+1/0) level of H_i in crystalline InGaZnO₄, with Ga and Zn ordered in rows, alone and with a neighbouring defect"], "method": "Every value is calculated by DFT, and not measured, in our plane-wave PAW DFT code. Each is under its method's name: the screened hybrid HSE06; DD-r²SCAN, which is r²SCAN with a share of 1/ε∞ = 0.247 of unscreened exact exchange; the middle-range hybrid HISS; or plain r²SCAN, whose gap is too narrow. The cell has 168 sites, on r²SCAN's lattice, with one mean-value k-point and smooth cutoffs centred on 510 eV (HSE06 and HISS) and 540 eV (DD-r²SCAN and r²SCAN). Each charge's start came from a search of many sites, shapes and spins in r²SCAN and HSE06, on an earlier build. HSE06 relaxed those starts. To find two states that a downhill path joins, one charge's structure is then given the other charge and relaxed. Each method relaxed both states at those spins, and followed each along the line through the minima, with closed shells kept unpolarised. Lower electronic states were searched for at both minima's structures, and not at the other points. The points take a looser SCF tolerance than the default, which moved a test's energy by under 0.2 meV. Where the carrier leaves its orbital on the defect, the difference of the two curves is extended as a straight line. Levels have Kumagai and Oba's correction (Phys. Rev. B 89, 195205), and count from that method's own band edges. The ions beyond the cell are added, as a second vibration that a point charge displaces, to the relaxation energies, Huang–Rhys factors, light, barriers and cross-sections. Cross-sections follow Alkauskas, Yan and Van de Walle (Phys. Rev. B 90, 075202), on each method's anharmonic curves. All take HSE06's electron–phonon coupling with the bands within 26 meV of the edge, uncorrected for the cell's charge, and a point charge's Sommerfeld factor at HSE06's harmonic mean mass. That analysis is by our own code. There is no spin–orbit coupling, dispersion term, vibrational entropy or narrowing of the gap by vibrations.", "lab_check": {"result": "This kind missed most of the marks that were set before it was compared with measurements. Only its levels passed. The figures are HSE06's, mostly for Si, Ge and GaN, and no gate oxide or silicon nitride was checked.", "levels": "Passed in HSE06 and DD-r²SCAN, and missed in the other two. 55 of 57 were found, and missed by 0.13 eV on average (10% of the gap), and by up to 0.67. DD-r²SCAN's missed by 0.13, HISS's by 0.18 and r²SCAN's by 0.28. Differences within a host missed by 0.14 eV, which is 90% of their mean size, though those over 0.2 eV had the right sign in 93% of pairs. The only three in oxides (Ga₂O₃ and ZnO) were all about 0.4 eV too shallow (34 to 71% of their depth). HSE06's gaps of GaN and AlN are 8% too narrow, and the other hybrids' 5 to 16% too wide. Oxides' gaps may be further off.", "relaxation_energies": "Missed. 20 were too large by 0.17 eV on average (53% of the measured mean), as an offset and not a factor, and the other hybrids' were larger still. In GaN about 0.07 eV of that comes from how the measured ones are defined. Changes within a host were good to 28%, and those over 0.1 eV had the right sign in 96% of pairs. Ten phonon energies were 37% too low, largely as they leave out the ions beyond the cell.", "light": "Missed. All 16 energies were too low, by 0.45 eV on average (17%; DD-r²SCAN's missed by 12% and HISS's by 11%) and by up to 1.3 in ZnO, though changes over 0.2 eV within a host all had the right sign. Ten widths in GaN were within 11% on average, but their order was unreliable.", "cross_sections": "Missed badly. 30 of 44 got a value. The 16 that release under three times their relaxation energy were off by a median factor of 10, and by up to 10⁵. The other 14 were off by a median factor of about 6,000, and by up to 10¹⁰ or more, nearly all too low, as were all 7 at attractive centres.", "barriers": "Missed. The cross-sections' own had a value for only 11, which missed by 0.02 eV on average, or as much as their size. Of the 16 classical barriers on the curves, 8 were under 0.1 eV, and the rest were 0.12 to 2.3 eV. So a high barrier or a small cross-section here doesn't show that the real capture is slow."}, "known_error": "A random sample, of 69 levels of 25 defects, was repeated in HSE06 in a cell about twice as large, at one k-point. In gaps over 2 eV the levels moved by 0.3% of the gap on average, the relaxation energies by 1.5% of their mean and the barriers by 5% of theirs. In narrower gaps those were 1.3%, 7% and 27%, the last mostly in a few cases. Cross-sections typically moved under twofold, but at worst by over 10⁵ (in Ge). By the later, fuller set of those repeats, about one in nine distances between the minima, and one in seven Huang–Rhys factors, moved by 10% or more. Searching 26 crossings in all coordinates changed their barriers by about 20% of their mean, and lowered 5 by over 0.1 eV. In a small cell, VASP's HSE06 repeated 172 sums of the two relaxation energies to 0.3% of their mean in the wider gaps, and to 0.5% in the narrower. In one more it ended in another electronic state, and was 55% higher. A barrier that rests on an extended curve is rough. Searching 61 defects again, with three times the random moves, found a lower state at 7 of their 183 stable charges (4%).", "definitions": "Q is the mass-weighted distance along the straight line from the higher charge's minimum (x = 0) to the lower's (x = 1). A charge's relaxation energy is its energy at the other's structure above its own minimum. Its phonon energy is from the cell's curvature along Q about that minimum, and its Huang–Rhys factor counts the phonons in its relaxation. A barrier on the curves is the least classical energy at which the two states meet, with the carrier at its band's edge. Tunnelling or a crossing off the line can make a real activation energy far lower, and a repulsive centre's field adds to it. Marcus's is (released − λ)²/4λ, for the mean relaxation energy λ, where the two are within twofold. A capture is inverted if it releases more than the final charge's relaxation energy. Light's energies are vertical ones, between the level and that band's edge. They're given where they lie in the gap and both charges keep the carrier on the defect, and don't show that it glows. A width is at half height, for a Gaussian. It takes one vibration along the line for all those in the cell, and so is narrower than they would give wherever soft and stiff ones both take part. A cross-section is for direct capture by many phonons alone, into one final structure, and is the coefficient over √(3kT/m), with the density-of-states mass. It leaves out capture through excited or hydrogen-like states, other vibrations, Auger capture and light, so a real one can be far larger. The carrier is taken to be in its band, though many oxides trap holes by themselves. A host's atom between the sites, with an empty site beside it, has sometimes just swung aside by about 1 Å, with its bonds whole. A small v is a vacancy.", "band_gap_eV": {"HSE06": 3.02, "DD-r²SCAN": 4.08, "HISS": 4.04, "r²SCAN": 1.79}, "level_above_valence_band_eV": {"HSE06": 0.15, "DD-r²SCAN": 0.76, "HISS": 0.64}, "distance_between_the_minima_u½Å": {"HSE06": 2.88, "DD-r²SCAN": 3.29, "HISS": 3.45}, "longest_move_of_an_atom_Å": {"HSE06": 0.27, "DD-r²SCAN": 0.28, "HISS": 0.32}, "part_of_each_relaxation_energy_from_ions_beyond_the_cell_eV": 0.26, "states": [{"charge": 1, "net_spin_μB": 1, "structure_in_HSE06": "One H lies between the sites, with 1 O at 0.96 Å. One Zn lies on a 5-fold site of Ga, with 5 O at 1.93 to 2.16 Å and 1 H at 2.21 Å. Those two atoms are 2.21 Å apart.", "relaxation_is_a_rough_one_from_an_extended_curve_in": "HSE06, DD-r²SCAN and HISS", "relaxation_energy_eV": {"HSE06": 0.69, "DD-r²SCAN": 0.89, "HISS": 1.07}, "phonon_energy_meV": {"HSE06": 22, "DD-r²SCAN": 25, "HISS": 26}, "Huang_Rhys_factor": {"HSE06": 23.0, "DD-r²SCAN": 29.0, "HISS": 35.0}}, {"charge": 0, "net_spin_μB": 0, "structure_in_HSE06": "One H lies between the sites, with 1 O at 0.97 Å. One Zn lies on a 5-fold site of Ga, with 5 O at 1.95 to 2.17 Å and 1 H at 2.09 Å. Those two atoms are 2.09 Å apart.", "relaxation_energy_eV": {"HSE06": 1.04, "DD-r²SCAN": 1.28, "HISS": 1.37}, "phonon_energy_meV": {"HSE06": 30, "DD-r²SCAN": 30, "HISS": 30}, "Huang_Rhys_factor": {"HSE06": 30.0, "DD-r²SCAN": 38.0, "HISS": 41.0}}], "electron_capture": {"reaction": "Zn_Ga–H_i(+1) + e⁻ → Zn_Ga–H_i(0)", "centre": "attractive", "energy_released_eV": {"HSE06": 2.87, "DD-r²SCAN": 3.32, "HISS": 3.4}, "Marcus's_barrier_eV": {"HSE06": 1.16, "DD-r²SCAN": 1.16, "HISS": 0.97}, "emitted_light_eV": {"HSE06": 1.83, "DD-r²SCAN": 2.04, "HISS": 2.03}, "its_width_at_0_K_eV": {"HSE06": 0.5, "DD-r²SCAN": 0.51, "HISS": 0.52}, "doubts_on_the_cross_section": "The coupling along the line is very weak, as it is where symmetry forbids it, so other vibrations, or a band just past the edge, may carry the capture. An attractive centre often captures much faster through its hydrogen-like states.", "direct_multiphonon_cross_section_at_300_K_cm²": {"HSE06": 1.1e-23, "DD-r²SCAN": "under 1e-24", "HISS": "under 1e-24"}, "in_HSE06": {"coupling_eV_per_u½Å": 0.0036, "coupling_taken_at": "Zn_Ga–H_i(+1)", "Sommerfeld_factor_at_300_K": 6.9, "coefficient_at_300_K_cm³_per_s": 2.6e-16, "cross_section_cm²": {"150 K": "under 1e-24", "450 K": 3.3e-22}, "its_activation_energy_near_300_K_eV": 0.21}}, "hole_capture": {"reaction": "Zn_Ga–H_i(0) + h⁺ → Zn_Ga–H_i(+1)", "centre": "neutral", "energy_released_eV": {"HSE06": 0.15, "DD-r²SCAN": 0.76, "HISS": 0.64}, "barrier_rests_on_an_extended_curve_in": "HSE06, DD-r²SCAN and HISS", "barrier_on_the_curves_eV": {"DD-r²SCAN": 0.01, "HISS": 0.06}, "Marcus's_barrier_eV": {"HSE06": 0.15, "DD-r²SCAN": 0.02, "HISS": 0.07}, "absorbed_light_that_frees_the_carrier_eV": {"HSE06": 1.19, "DD-r²SCAN": 2.04, "HISS": 2.01}, "doubts_on_the_cross_section": "A value over 2.1e-14 cm² passes what s-wave scattering allows at 300 K, so it only shows that the capture is very fast.", "direct_multiphonon_cross_section_at_300_K_cm²": {"HSE06": 6.6e-16, "DD-r²SCAN": 7.8e-14, "HISS": 1.1e-14}, "its_range_among_the_hybrids_in_decades": 2.1, "in_HSE06": {"coupling_eV_per_u½Å": 0.045, "coupling_taken_at": "Zn_Ga–H_i(+1)", "Sommerfeld_factor_at_300_K": 1.0, "coefficient_at_300_K_cm³_per_s": 5.4e-09, "cross_section_cm²": {"150 K": 1e-16, "450 K": 1.5e-15}, "its_activation_energy_near_300_K_eV": 0.06}}, "agreement_between_methods": {"the_level_lies": {"in the gap's lower half": "HSE06, DD-r²SCAN and HISS"}, "the_lower_barrier_on_the_curves_is": {"the hole's": "HSE06, DD-r²SCAN and HISS"}, "the_electron's_capture_is": {"inverted": "HSE06, DD-r²SCAN and HISS"}, "the_hole's_capture_is": {"not inverted": "HSE06, DD-r²SCAN and HISS"}, "range_of_λ_among_the_hybrids_as_percent_of_its_mean": 34}, "atoms_in_HSE06": {"orbital_that_takes_the_carrier": "By Löwdin's projections at x = 0.5 and one k-point, which can make like atoms differ, it has 48% on O4 (mostly p), 8% on O9 (mostly p) and 6% on O8 (mostly p), and 8% on the half of the atoms that is furthest from the defect.", "bonds_and_near_distances_that_change_most_Å_from_+1_to_0": ["Zn4–O4 2.488 → 2.232", "O4–Zn1 2.065 → 1.947", "Zn5–O4 2.051 → 1.953", "Zn5–O10 2.322 → 2.408", "Ga1–O4 1.937 → 1.853", "Zn4–O11 1.934 → 2.016"], "columns": "atom | place at x = 0, in Å from the defect's middle | move to x = 1, in Å | moments at x = 0 and 1, in μB | Bader charges likewise", "nearest_atoms": ["H1 | 0.83 0.56 0.48 | -0.21 -0.17 -0.03 | 0.00 0.00 | 0.57 0.58", "Zn1 | -0.83 -0.56 -0.48 | -0.14 0.03 -0.08 | 0.01 0.00 | 1.37 1.36", "O1 | 0.88 0.54 -0.48 | -0.04 -0.03 0.00 | 0.00 0.00 | -1.27 -1.28", "O2 | -0.76 -2.47 -0.77 | -0.01 0.01 -0.01 | 0.00 0.00 | -1.32 -1.33", "O3 | -0.80 -0.42 1.54 | 0.04 0.01 -0.01 | 0.02 0.00 | -1.31 -1.32", "O4 | -2.51 0.62 -0.65 | -0.03 -0.03 -0.13 | 0.71 0.00 | -0.87 -1.33", "O5 | 0.88 2.41 1.60 | 0.01 0.01 0.02 | 0.00 0.00 | -1.31 -1.31", "O6 | -0.75 -0.35 -2.63 | 0.03 -0.03 -0.08 | 0.02 0.00 | -1.31 -1.33", "Zn2 | 0.87 2.56 -0.42 | -0.01 -0.05 0.02 | 0.00 0.00 | 1.36 1.36", "O7 | 2.51 -0.40 1.61 | 0.02 0.00 0.01 | 0.00 0.00 | -1.31 -1.31", "Zn3 | 2.61 -0.49 -0.40 | -0.02 0.02 0.01 | 0.00 0.00 | 1.36 1.36", "In1 | 0.87 0.53 2.79 | 0.01 0.01 -0.02 | 0.00 0.00 | 1.95 1.95", "Zn4 | -2.47 0.47 -3.13 | -0.01 0.04 0.12 | 0.02 0.00 | 1.35 1.36", "Zn5 | -4.22 -0.50 -0.43 | 0.06 0.05 0.01 | 0.01 0.00 | 1.36 1.35", "Ga1 | -2.46 2.55 -0.47 | 0.00 -0.12 -0.03 | 0.00 0.00 | 1.99 1.99", "O8 | -4.07 -0.42 1.53 | -0.02 -0.01 0.03 | 0.05 0.00 | -1.29 -1.31", "O9 | -2.42 2.38 -2.59 | 0.00 0.09 -0.11 | 0.07 0.00 | -1.30 -1.34", "O10 | -4.17 -0.48 -2.75 | -0.05 -0.02 -0.08 | 0.01 0.00 | -1.33 -1.34", "O11 | -2.50 0.48 -5.07 | 0.00 0.00 0.04 | 0.01 0.00 | -1.31 -1.31"]}, "curves_in_HSE06": {"columns": "x | Q in u½Å | the cell's energy in eV above its own minimum, of Zn_Ga–H_i(+1) | of Zn_Ga–H_i(0). Brackets mark a point that the curve leaves out, as one charge's electrons are changing their state there or before it, and a dash one that wasn't obtained.", "points": ["-1.98 | -5.69 | 2.605 | 6.319", "-1.49 | -4.28 | 1.412 | 4.503", "-1.02 | -2.93 | 0.621 | 3.010", "-0.59 | -1.71 | 0.197 | 1.916", "0.00 | 0.00 | 0.000 | 0.783", "0.25 | 0.72 | 0.027 | 0.449", "0.50 | 1.44 | 0.090 | 0.204", "0.75 | 2.16 | (0.162) | 0.052", "1.00 | 2.88 | (0.214) | 0.000", "1.41 | 4.06 | (0.384) | 0.153", "1.81 | 5.20 | (0.833) | 0.619", "2.19 | 6.30 | – | 1.421", "2.57 | 7.41 | – | 2.626"]}, "host_crystal": {"primitive_cell_Å": ["6.6346 0.0248 0.0275", "-1.6479 2.8543 0.0000", "1.6985 0.9806 8.6074"], "supercell_matrix": [[-2, -3, 1], [0, 3, -1], [-1, -3, -1]], "nearest_image_Å": 13.2, "means_over_directions_in_r²SCAN": {"optical_permittivity": 4.05, "static_permittivity": 11.9, "mean_longitudinal_optical_phonon_meV": 70}, "masses_of_one_band_and_valley_in_HSE06": {"electron": {"density_of_states": 0.25, "harmonic_mean": 0.25}, "hole": {"density_of_states": 2.1, "harmonic_mean": 1.7}}}, "notes_on_the_results": {"notes_with_values_in_HSE06_unless_they_name_another_method": ["In r²SCAN a carrier spread over the cell on relaxing, so there are no values."]}, "run_times": ["HSE06 relaxation and search for lower electronic states in our DFT code, 3 runs (169 atoms): 22 to 32 s each on one H100.", "HSE06 in our DFT code: both charges' relaxations, the points of both curves, and the searches for lower electronic states (169 atoms): 221 s on one H100.", "HSE06 relaxation of the perfect supercell, and band edges in the primitive cell, in our DFT code (168 atoms): 20 s on one H200.", "HSE06 electron–phonon couplings with the band edges in our DFT code (169 atoms): 126 s on one H100.", "DD-r²SCAN in our DFT code: both charges' relaxations, the points of both curves, and the searches for lower electronic states (169 atoms): 291 s on one H100.", "DD-r²SCAN relaxation of the perfect supercell, and band edges in the primitive cell, in our DFT code (168 atoms): 27 s on one H200.", "HISS in our DFT code: both charges' relaxations, the points of both curves, and the searches for lower electronic states (169 atoms): 304 s on one H100.", "HISS relaxation of the perfect supercell, and band edges in the primitive cell, in our DFT code (168 atoms): 41 s on one H200.", "r²SCAN in our DFT code: both charges' relaxations, the points of both curves, and the searches for lower electronic states (169 atoms): 2,283 s on 32 vCPUs (Intel Xeon).", "r²SCAN relaxation of the perfect supercell, and band edges in the primitive cell, in our DFT code (168 atoms): 18 s on 32 vCPUs (AMD EPYC)."]}